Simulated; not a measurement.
{"formula": "Zr3Co2AuAl3", "space_group": "P-62m", "property": "optical response and colour of a metal", "method": {"name": "r²SCAN", "program": "dft", "known_error": "In our tests on 21 metals, its reflectance near 633 nm missed the measured one by 4 percentage points in the median, but by 19 to 28 in copper, TiN and AuAl₂, and in an earlier test by 38 in VN."}, "notes": ["The spectrum is that of independent particles, without local fields or spin–orbit coupling. The free electrons' damping isn't calculated, but taken as 0.1 eV. The transitions between bands are smeared by 0.1 eV, and their lifetimes, which would smooth peaks and dips, are left out.", "A reflectance is a flat surface's at normal incidence, and the colour is that of its mirror reflection in daylight. They and ε are means over polarisations. The film is free-standing and has that mean ε, and the sunlight is AM1.5G. The sphere is far smaller than the wavelength, and a value for a range is a mean over photon energy.", "The lowest plasmon is taken as the first energy at which ε₁ rises through zero with an ε₂ under 2, or under 5 if that zero is sharp. The strongest peak of energy loss can lie far higher. Over 8 eV ε₁ often grazes zero, so the plasmon can be many eV wide, and another zero could have counted. Its energy hasn't been tested against measurement.", "The remaining notes are on the crystal's structure and ground state.", "r²SCAN puts the magnetic metals Cr, Fe and Co too low in energy beside many of their compounds, so one that has been made can seem unstable, most of all where that element is among its competing phases.", "r²SCAN can give a metal moments that are too large, or that the real one lacks, and can choose the wrong order."], "caution": "Some of these results are doubtful; see the notes after them.", "values": {"unscreened_plasma_energy_of_free_electrons_eV": 2.22, "least_unscreened_plasma_energy_over_polarisations_eV": 0.6, "polarisation_of_plasmon_and_onset": "along c", "lowest_plasmon_eV": 16.1, "interband_onset_eV": null, "reflectance_percent": {"450 nm": 56, "550 nm": 58, "633 nm": 58, "650 nm": 58}, "permittivity_at_633_nm": {"ε1": 4.1, "ε2": 29}, "interband_ε2": {"0.5 eV": 13, "0.75 eV": 22, "1 eV": 39, "1.25 eV": 35, "1.5 eV": 34, "2 eV": 29, "3 eV": 15, "5 eV": 9.3}, "colour_CIELAB": {"L*": 81, "a*": 0, "b*": 2, "C*": 2}, "sunlight_absorbed_by_an_opaque_piece_percent": 42, "daylight_through_a_10_nm_film_percent": 16, "width_of_hyperbolic_range_eV": 0.15, "absorption_of_a_small_sphere_in_water_um2_per_um3": {"400 to 700 nm": 12, "700 to 1350 nm": 2.9}, "mean_interband_ε2_from_800_to_2500_nm": 30}, "structure": {"cell": {"a": 7.174, "c": 3.401}, "sites": [["Zr", "3f", 0.4048, 0, 0], ["Co", "2d", "1/3", "2/3", 0.5], ["Au", "1a", 0, 0, 0], ["Al", "3g", 0.7259, 0, 0.5]], "relaxed_in": "r²SCAN", "starting_structure": "a calculated one from the Open Quantum Materials Database"}, "ground_state": {"method": "r²SCAN", "program": "dft", "energy_above_hull_meV_per_atom": 25, "magnetic_order": "antiferromagnetic"}, "notes_on_the_results": {"notes": ["The free electrons' plasma energy is 2.22 eV (0.6 across c and 3.7 along c). The plasmon is given for light polarised along c, where the crystal conducts best. That polarisation's ε₁ first rises through zero at 0.57 eV, but with an ε₂ of 21 that is too damped to count as a plasmon. The lowest zero that is sharp, or has little loss, is the plasmon at 16.10 eV.", "Up to 8 eV, the mean ε₂ of the transitions between bands has local peaks of 38 at 1.1 eV and 39 at 1.6 eV. For light polarised along c, the ε₂ of the transitions between bands is already over 1 at 0.3 eV, the lowest energy that is looked at, so no onset is given. A clear window, in which it stays under 1 just above the plasmon, is looked for only where the plasmon lies under 5 eV.", "At 633 nm, depending on the polarisation, it reflects 59% across c and 55% along c, a contrast of 4 points.", "Between 0.5 and 5 eV, a small sphere of it in water absorbs with its most prominent peak at 4.48 eV, where its cross-section for each volume is 51 μm² per μm³ and ε is −1.3 + 8.3i for the polarisation that absorbs most. The sphere's plasmon needs ε₁ near −3.5 and a small ε₂.", "From 0.3 eV, the lowest energy that is looked at, to 0.45 eV the crystal is hyperbolic: ε₁ is negative for one polarisation and positive for another, and in both larger in size than ε₂. The loss matters least at 0.30 eV, where ε is 46 + 3.8i across c and −99 + 53i along c. Its upper end is set by the negative ε₁, and just beyond it ε is −21 + 23i along c.", "These are the figures of the magnetic order that is given, and can change much with that order. The plasma energy and colour can be far off if the moments are false. Its free electrons move almost only along one direction. Such a metal often opens a gap by a Peierls distortion, which needs a larger cell or less symmetry than the relaxation allows."]}, "run_times": {"this_property": ["r²SCAN single point with independent-particle optics (9 atoms, 735 k-points, 121 bands, k·p interpolation between the k-points, spin-polarised): 72 s on 16 vCPUs (AMD EPYC)."]}}